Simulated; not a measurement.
{"series": "Capture at the levels of Be_Si–P_C in 4H-SiC", "what_changes": "the charge", "about": "These values are gathered from the members' own records, and the series may have further members that aren't given here. A pair of members is compared in the methods that have both. The methods disagree on it if two put it in opposite orders, each by more than any stated margin, and it's otherwise too close to tell if one is within that margin. Signs are counted likewise. A percentage is null where the mean size is within the margin. Agreement between methods doesn't show that they're right.", "quantities": [{"quantity": "the level above the valence band, in eV", "methods_and_checks": ["DFT, in supercells of 120 to 224 sites, with the screened hybrid HSE06, r²SCAN with 1/ε∞ of exact exchange (DD-r²SCAN), the middle-range hybrid HISS and plain r²SCAN. Each has its own band edges and its own curves, along the line between the two charges' minima. A small v is a vacancy. HSE06's levels passed their lab check, missing 55 measured ones, mostly in Si, Ge and GaN, by 0.13 eV on average (10% of the gap), while HISS's and r²SCAN's failed it. HSE06's differences within a host missed by 0.14 eV, nearly their own mean size, its only three in oxides were about 0.4 eV too shallow, and no gate oxide or silicon nitride was checked."], "members": [{"member": "(+1/0)", "note": "It lies on the hexagonal site of Si and the quasi-cubic site of C. Its own record has further notes. It's outside the gap in r²SCAN.", "HSE06": 0.13, "DD-r²SCAN": 0.21, "HISS": 0.29, "r²SCAN": -0.04}, {"member": "(0/-1)", "note": "It lies on the hexagonal site of Si and the quasi-cubic site of C.", "HSE06": 0.68, "DD-r²SCAN": 0.8, "HISS": 0.81, "r²SCAN": 0.44}], "agreement": {"margin": 0.03, "all methods": {"on_each_pair's_order": {"disagree": 0}}, "DD-r²SCAN against HSE06": {"on_each_member's_sign": {"agree": 2, "disagree": 0}, "on_each_pair's_order": {"disagree": 0}, "mean_difference": 0.1, "mean_absolute_difference_as_percent_of_the_mean_size": 24.7, "mean_absolute_difference_in_changes_between_members_as_percent_of_their_mean_size": 7.3}, "HISS against HSE06": {"on_each_member's_sign": {"agree": 2, "disagree": 0}, "on_each_pair's_order": {"disagree": 0}, "mean_difference": 0.145, "mean_absolute_difference_as_percent_of_the_mean_size": 35.8, "mean_absolute_difference_in_changes_between_members_as_percent_of_their_mean_size": 5.5}, "r²SCAN against HSE06": {"on_each_pair's_order": {"disagree": 0}, "mean_difference": -0.205, "mean_absolute_difference_as_percent_of_the_mean_size": 50.6, "mean_absolute_difference_in_changes_between_members_as_percent_of_their_mean_size": 12.7}}}, {"quantity": "the mean of the two charges' relaxation energies, in eV", "methods_and_checks": ["DFT, in supercells of 120 to 224 sites, with the screened hybrid HSE06, r²SCAN with 1/ε∞ of exact exchange (DD-r²SCAN), the middle-range hybrid HISS and plain r²SCAN. Each has its own band edges and its own curves, along the line between the two charges' minima. A small v is a vacancy. These missed their lab check: 20 in HSE06, mostly in GaN, were too large by 0.17 eV on average (53% of their mean), as an offset and not a factor, though changes within a host were good to 28%."], "members": [{"member": "(+1/0)", "note": "It lies on the hexagonal site of Si and the quasi-cubic site of C. Its own record has further notes.", "HSE06": 0.27, "HISS": 0.42, "r²SCAN": 0.15}, {"member": "(0/-1)", "note": "It lies on the hexagonal site of Si and the quasi-cubic site of C.", "HSE06": 0.32, "DD-r²SCAN": 0.32, "HISS": 0.37}]}, {"quantity": "the classical barrier to capturing a hole, in eV, where the level is in the gap and the curves give one under 2.5", "methods_and_checks": ["DFT, in supercells of 120 to 224 sites, with the screened hybrid HSE06, r²SCAN with 1/ε∞ of exact exchange (DD-r²SCAN), the middle-range hybrid HISS and plain r²SCAN. Each has its own band edges and its own curves, along the line between the two charges' minima. A small v is a vacancy. These missed their lab check: half of 16 in HSE06 were 0.12 to 2.3 eV where the measured activation energy is under 0.09, so a high one doesn't show that the real capture is slow."], "members": [{"member": "(+1/0)", "note": "It lies on the hexagonal site of Si and the quasi-cubic site of C. Its own record has further notes.", "HSE06": 0.01, "DD-r²SCAN": 0.0, "HISS": 0.01}, {"member": "(0/-1)", "note": "It lies on the hexagonal site of Si and the quasi-cubic site of C. HSE06's, DD-r²SCAN's, HISS's and r²SCAN's rest on an extended curve.", "r²SCAN": 0.07}]}]}